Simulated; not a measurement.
{"formula": "Nd(SO4)(OH)", "space_group": "P2_1/c", "property": "point defect", "of": {"defect": "O vacancy", "site": ["O", "4e", 0.3014, 0.6654, 0.4386]}, "method": {"name": "r²SCAN supercell at one k-point, searched from several starting structures in PBEsol, corrected for its size, and set against HSE06's band edges", "program": "VASP 6.6.1, with our DFT code for the band edges and the permittivity, and pydefect 0.10.1 for the correction", "known_error": "Seven anion vacancies' levels were 0.6 eV from measured ones on average; formation energies were 0.5 eV off for Schottky and Frenkel pairs, nearly all in halides, and a like calculation of neutral oxygen vacancies was 0.8 eV off."}, "notes": ["Aligned by the mean electrostatic potential, HSE06's valence-band top lies 0.83 eV below r²SCAN's, and its conduction-band bottom 0.35 eV above r²SCAN's, whose gap is 6.21 eV with the supercell's settings. The 4f electrons of Nd are held in the core, so any band edge, level or trapping that they would bring is left out. Unless it is said below, a deep level stays put while those edges move, so its depth changes by that edge's shift.", "The remaining notes are on the crystal's structure and ground state.", "Nd is calculated as trivalent, with its 4f electrons held in the core, so their moment and levels are left out. Its PAW file is pslibrary's, regenerated with an added f projector that was set by agreement with VASP.", "The gap in r²SCAN is usually too narrow, but the 4f levels that are left out, above all Pr's and Tb's, can really lie inside a wide gap, and make the real one narrower still."], "values": {"host_band_gap_eV": 7.38, "stable_charges": [2, 0, -1], "transition_levels": [{"charges": "+2/0", "above_valence_band_eV": 2.63, "below_conduction_band_eV": 4.76}, {"charges": "0/-1", "above_valence_band_eV": 6.66, "below_conduction_band_eV": 0.72}], "formation_energy_with_fermi_level_at_valence_band_top_eV": {"+2": -4.69, "+1": -1.24, "0": 0.56, "-1": 7.22, "-2": 15.44}, "formation_energy_with_fermi_level_in_mid_gap_eV": 0.56, "growth_for_these_energies": {"favours_the_defect": "most", "chemical_potentials_from_elements_at_0_K_eV": {"O": -2.21}, "in_equilibrium_with": ["H₂ gas at 1000 K and 1 bar", "elemental S", "solid Nd₂O₂(SO₄) (structure by analogy)"]}, "opposite_growth": {"chemical_potentials_from_elements_at_0_K_eV": {"O": -1.1}, "in_equilibrium_with": ["O₂ gas at 1000 K and 1 bar"], "adds_to_formation_energy_eV": 1.1}, "unpaired_electrons": {"+2": 0, "0": 0, "-1": 1}, "capture_of_a_carrier": {"charge_before": -1, "captures": "hole", "zero_phonon_line_eV": 6.66, "relaxation_energy_eV": 1.15, "mean_phonon_energy_meV": 58, "huang_rhys_factor": 19.8, "classical_barrier_to_nonradiative_capture_eV": 6.62, "emission_peak_if_radiative_eV": 5.51, "emission_width_at_300_K_eV": 0.68}}, "structure": {"cell": {"a": 4.491, "b": 12.491, "c": 7.043, "beta": 111.34}, "sites": [["Nd", "4e", 0.1642, 0.0644, 0.3019], ["H", "4e", 0.2101, 0.6543, 0.9742], ["S", "4e", 0.4052, 0.1455, 0.8869], ["O", "4e", 0.198, 0.0687, 0.9488], ["O", "4e", 0.2278, 0.2455, 0.8185], ["O", "4e", 0.2363, 0.5852, 0.0413], ["O", "4e", 0.3014, 0.6654, 0.4386], ["O", "4e", 0.4717, 0.0963, 0.7157]], "relaxed_in": "r²SCAN", "starting_structure": "a measured one from the Crystallography Open Database"}, "ground_state": {"method": "r²SCAN", "program": "our DFT code", "energy_above_hull_meV_per_atom": 0, "magnetic_order_without_4f_moments": "none"}, "notes_on_the_results": {"notes": ["Charges from +2 to −2 were calculated, in a supercell of 128 atoms whose images lie 9.6 Å apart. There, at one mean-value k-point, away from Γ, VASP relaxed twelve defect structures with PBEsol, and then, with r²SCAN, the best at each charge that the defect held. A relaxation stops, often at its first step in the second functional, once it is predicted to gain under 4 meV more in the first or 8 meV in the second, and that gain is counted. One that runs out of steps may have up to 50 meV left. The size correction (after Kumagai and Oba) uses a static permittivity of 7.7 to 10.5 by axis. Of three sites it is on the one that is lowest at a charge of +2, by 0.42 and 1.89 eV in PBEsol. Its other charges were started only there, and on another site its levels may differ. Of the five sites that O has, only three were calculated.", "The level (+2/0) takes more than one electron at once (negative U), and there the charge +1 lies 0.82 eV higher.", "At a charge of +2, one O atom nearby moves 1.3 Å towards the site, and then has 1 H at 1.11 Å and 1 S at 1.58 Å. At a charge of 0, its nearest S (at first 1.46 Å away) moves about 0.15 Å inwards. At a charge of −1, with one unpaired electron and 88% of the atoms' spin on two Nd, its nearest S (at first 1.46 Å away) moves about 0.15 Å inwards.", "At a charge of −1 the defect can capture a hole from the valence-band top, which frees 6.66 eV. The atoms then move, by 3.7 amu^½ Å in mass-weighted distance, and give 1.15 eV to phonons, so the emission peaks at 5.51 eV. Of that relaxation, 0.30 eV is the correction for the cell's size, mostly for the ions' polarisation beyond it. The motion and its forces are only those within the cell. By the forces that set off that motion, the phonons' mean energy is 58 meV, and so the Huang–Rhys factor is 20. That makes the band 0.61 eV wide at half its height in the cold, and 0.68 eV at 300 K. The two states' parabolas cross 6.6 eV up, which is the classical barrier to capture without light. Any error in HSE06's gap passes into these energies. Stiff modes rule the phonons' mean energy, so the Huang–Rhys factor is a lower bound. The hole is taken from its band's edge, though by this method it first traps itself in this crystal, by 1.08 eV, which would lower the zero-phonon line by as much. In our tests in GaN, this method's emission peaks were 0.15 to 0.9 eV too low.", "H₂ and O₂ are taken as no richer than at 1000 K and 1 bar, and all else is at 0 K. With the Fermi level less than 2.35 eV above the valence-band top, or less than 0.16 eV below the conduction-band bottom, its energy is below zero, so it would form until it had pushed the Fermi level back.", "At a charge of −2, where it isn't stable, the last carriers may be the band's own, which only so small a cell holds near the defect. By this method, the last electron at a charge of −1 is bound hardly more deeply, if at all, than one that traps itself in the perfect crystal, which gains 0.84 eV with its self-interaction avoided. So it may belong or pass to the host, and that charge may not be stable. Only the nearest neighbours are listed, so longer bonds may be left out. HSE06 often makes so wide a gap too narrow, by a few tenths of an eV or, in the widest, by over 2 eV, so levels may lie further from one edge or both than is given, and one just inside the true gap may be missed. The edges' error also passes into the formation energies of charged states, and of those with a shallow or localised carrier."]}, "run_times": {"this_property": ["Our DFT code, r²SCAN single point (32 atoms, 24 k-points): 28 s on 4 vCPUs (Intel Xeon).", "Our DFT code, HSE06 single point with band energies (32 atoms, 12 k-points, bands at 4 k-points): 2.2 min on 16 vCPUs (Intel Xeon).", "Our DFT code, r²SCAN single point with band energies (32 atoms, 56 k-points, bands at 4 k-points): 10 s on 16 vCPUs (Intel Xeon).", "Our DFT code, r²SCAN DFPT Γ-point phonons, permittivity and Born charges with their ground state (32 atoms, 24 k-points): 18 min on 16 vCPUs (Intel Xeon).", "pydefect, finite-size charge corrections, 15 runs: 2 to 6 s each on 4 vCPUs, summing to 53 s.", "Its runs, timed or not, include those on the perfect crystal, and any on an element, but not those behind its hull of competing phases."]}}